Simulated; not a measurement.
{"formula": "Gd(OH)2Cl", "space_group": "P2_1/m", "property": "lattice thermal conductivity", "of": {"temperature_K": 300}, "method": {"name": "the phonons' Boltzmann equation with three-phonon, four-phonon and isotope scattering but none by spins, and wave-like tunnelling between branches, on forces from r²SCAN", "program": "The DFT code, phono3py 4.13 and FourPhonon 1.3, with our own scripts for the force constants", "known_error": "In our tests near 300 K, some in PBEsol, crystals that were too anharmonic for this method or had imaginary modes came out at 0.3 to 4 times the measured value."}, "notes": ["Wavevectors q are in the reciprocal axes of the conventional cell.", "The remaining notes are on the crystal's structure and ground state.", "The gap in r²SCAN is typically 20 to 30% too narrow, by our tests.", "r²SCAN can choose the wrong magnetic order, or give one to a crystal that really has none."], "caution": "Some of these results are doubtful; see the notes after them.", "structure": {"cell": {"a": 6.163, "b": 3.747, "c": 6.72, "beta": 110.95}, "sites": [["Gd", "2e", 0.1983, 0.25, 0.3741], ["O", "2e", 0.0652, 0.25, 0.6629], ["O", "2e", 0.6016, 0.25, 0.4158], ["H", "2e", 0.181, 0.25, 0.805], ["H", "2e", 0.6164, 0.25, 0.2775], ["Cl", "2e", 0.7435, 0.25, 0.9369]], "relaxed_in": "r²SCAN", "starting_structure": "a measured one from the Crystallography Open Database"}, "values": {"conductivity_W_per_m_K": null}, "ground_state": {"method": "r²SCAN", "program": "dft", "energy_above_hull_meV_per_atom": 0, "magnetic_order": "antiferromagnetic"}, "notes_on_the_results": {"notes": ["The conductivity isn't settled, since the calculation gives its phonons a mean width of 9.9% of their frequencies, which is too wide for the method, whose limit is 8%. That width may be the method's error, since the crystal has stiff bonds, with phonons up to 3756 cm⁻¹, and where such bonds swing, as in a molecular ion, this method can overstate four-phonon scattering. Without four-phonon scattering, whose calculated rates are unsure once they are so high, the mean width would be 2.0%. The fitted force constants give no imaginary phonon.", "The solution itself came to 3.52 W/(m K), as a mean over directions. That and the figures below may be far off, and count as no values. In our tests, crystals that were too anharmonic mostly came out at 0.4 to 0.9 times their measured conductivities, but CuI at 4 times. The force constants were fitted to the forces in 58 randomly displaced supercells, with Born charges found by perturbation theory with PBEsol, on the crystal as relaxed in that.", "By direction, the solution came to 3.18 W/(m K) along a, 5.23 along b and 2.60 along c, and its principal values are 1.96, 3.37 and 5.23. The lowest lies 22° from the normal to a and b.", "The forces are those of the antiferromagnetic state that was calculated, at 0 K. Its spins then have less symmetry than the crystal, so the fit averages the force constants over their domains, and misses the harmonic forces by 0.7%. Heat that the spins carry is left out, and so is their scattering of phonons. That scattering would lower the lattice's part, above all where the spins are disordered. In our test at 300 K, MnF₂, MnO and MnTe, and NiO and Fe₂O₃ with a U, came out at 0.7 to 1.4 times their measured conductivities, but Cr₂O₃ at 3.4 times.", "The heat capacity is 2.33 MJ/(m³ K). In displacements as large as classical thermal motion's, the cubic forces are 19% of the harmonic ones. The strongest bonds set that figure, which says little of a loosely held atom. Over all the modes, most of which carry little heat, the phonons' widths are on average 9.9% of their frequencies, and would be 2.0% without four-phonon scattering. Four-phonon collisions make 16% of the scattering of those that carry the heat.", "Half of the heat is carried by phonons below 52 cm⁻¹, and nine tenths below 150, in a spectrum that reaches 3756 and whose widest gap runs from 823 to 3718. Half is carried by free paths of over 20 nm, in modes that hold 0.98% of the heat capacity. Half is carried by phonons that are faster than 2.5 km/s, and half by those that live longer than 7.5 ps. These medians follow whichever modes still carry the heat, so more scattering can raise them. Those figures are of the mean over directions. In the worst one, half of the heat is carried by modes that hold 0.28% of the heat capacity, and the carriers' velocities have a median component that way of 1.8 km/s, and their lifetimes a median of 10 ps. In the best, those are 0.90%, 2.0 km/s and 5.5 ps.", "By frequency, in steps of 50 cm⁻¹ from zero, the shares of the heat are 47, 31, 13, 4, 0 and 1%, with 5% above 300. By branch, counted from the lowest at each wavevector, the first 6 carry 17, 28, 31, 3, 4 and 5%, and the other 30 together 12%.", "These are the 8 modes with the largest shares of the heat on this mesh of 637 wavevectors, each with its number of equivalent wavevectors, its frequency, speed and lifetime, and their joint share: branch 3 at q = (0, 1/13, 0), ×2, 36 cm⁻¹, 5.1 km/s, 43 ps, 5.4%; branch 3 at q = (1/7, 0, −1/7), ×2, 38 cm⁻¹, 4.0 km/s, 30 ps, 2.8%; branch 2 at q = (0, 1/13, 0), ×2, 22 cm⁻¹, 3.1 km/s, 60 ps, 2.8%; branch 1 at q = (0, 1/13, 1/7), ×4, 22 cm⁻¹, 3.1 km/s, 28 ps, 2.4%; branch 3 at q = (1/7, 1/13, −1/7), ×4, 52 cm⁻¹, 4.4 km/s, 12 ps, 2.2%; branch 3 at q = (1/7, 1/13, 0), ×4, 52 cm⁻¹, 4.6 km/s, 11 ps, 2.2%; branch 3 at q = (0, 0, 1/7), ×2, 32 cm⁻¹, 4.0 km/s, 25 ps, 2.1%; branch 2 at q = (1/7, 1/13, −1/7), ×4, 31 cm⁻¹, 2.7 km/s, 32 ps, 2.1%. The modes nearest Γ also stand for the longer waves that the mesh misses, so their shares, and those of the lowest frequencies, depend on the mesh. The four-phonon rates are sampled at random, so the lifetime and share of a mode that is scattered mostly that way can be far off.", "It would be 26% higher without four-phonon scattering, 1% higher with one isotope of each element, and 2% lower by relaxation times, which treat every collision as resisting the flow. Tunnelling between modes gives 11% of it, or 0.39 W/(m K), which is left out of the shares of the heat above. Our own correction for the longest sound waves, which phono3py's mesh samples poorly, gives 13% of the conductivity. In grains of 100 nm, whose walls scatter every phonon, it is 2.67 W/(m K), or 76% as much. That includes 0.39 W/(m K) of tunnelling, which was calculated again with the walls' scattering added to the modes' widths. Of the heat in those grains, tunnelling aside, half is carried below 66 cm⁻¹ and nine tenths below 171, and the lowest three branches carry 69%. With tunnelling, the conductivity within such a grain is 2.41 W/(m K) along a, 3.98 along b and 1.90 along c. Tunnelling isn't calculated again for the mean values without four-phonon scattering and with one isotope of each element, but is held at 0.39 W/(m K).", "By the fitted force constants, the lowest optical mode at Γ is 93 cm⁻¹, moving the atoms mostly along a, with 82% of its kinetic energy on Cl and 15% on Gd; and the lowest mode of the waves that double the cell, at q = (0, 0, 1/2), is 27 cm⁻¹, moving the atoms mostly along a, with 82% of its kinetic energy on Gd and 15% on O. Under 40 cm⁻¹ the fit can be off by tens of cm⁻¹, and can hide a weak instability. A mode can be low because its atoms are heavy, so these shares needn't show which atom is held most loosely.", "At 300 K its phonons are strongly damped. Heat then also shifts their frequencies, which is left out, and can change the value by a third or more. The widths and the four-phonon share may be too high, and the conductivity too low, since the crystal has stiff bonds, with phonons up to 3756 cm⁻¹, and where such bonds swing, as in a molecular ion, this method can overstate four-phonon scattering. Hydrogen's zero-point motion is large, and its effect on the force constants is left out. In our test, r²SCAN gave LiH 1.5 times its measured conductivity, and NaH 3 times a pressed pellet's.", "A separate calculation of its harmonic spectrum, by frozen waves, found no imaginary mode at its own wavevectors."]}, "run_times": {"this_property": ["Drawing of randomly displaced supercells: 2 s on 4 vCPUs (AMD EPYC).", "r²SCAN single point, 62 runs (spin-polarised): from 11 s (72 atoms, 2 k-points) to 69 s (120 atoms, 9 k-points) on 16 vCPUs (AMD EPYC), summing to 26 min.", "PBEsol single point (24 atoms, 32 k-points, spin-polarised): 14 s on 4 vCPUs (AMD EPYC).", "PBEsol single point (24 atoms, 150 k-points, spin-polarised): 16 s on 16 vCPUs (AMD EPYC).", "PBEsol relaxation (24 atoms, 32 k-points, spin-polarised, 10 steps): 20 s on 16 vCPUs (AMD EPYC).", "PBEsol single point with band energies, 2 runs (24 atoms, 150 k-points, spin-polarised): 18 s (bands at 40 k-points) and 25 s (bands at 155 k-points) on 16 vCPUs (AMD EPYC).", "PBEsol DFPT permittivity and Born charges with their ground state (24 atoms, 36 k-points, further k-points of its own for the field's response, spin-polarised): 36 s on 16 vCPUs (AMD EPYC).", "phono3py and FourPhonon, phonon Boltzmann transport with three-phonon scattering and randomly sampled four-phonon processes, after a fit of force constants to given forces (12 atoms, 637 three-phonon q-points): 5.5 min on 16 vCPUs (AMD EPYC).", "Together these used 8.9 vCPU-hours."]}}